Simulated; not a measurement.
{"formula": "Ba3Sr4(BO3)3F5", "space_group": "P6_3mc", "property": "band gap under pressure", "method": {"name": "r²SCAN, from cells of slightly less and more volume with the shape and atoms relaxed, at 0 K", "program": "dft", "known_error": "In our tests of r²SCAN on nine mostly stiff crystals without moments, the gap's dE/d ln V was on average 1.0 eV from the measured one and its dE/dP 7 meV per GPa, though a soft crystal's error per GPa can be many times that."}, "notes": ["The remaining notes are on the crystal's structure and ground state.", "A crystal with this formula and space group has been made, but this one began from another, predicted structure, and needn't have the same arrangement of atoms.", "The gap in r²SCAN is typically 20 to 30% too narrow, by our tests."], "values": {"gap_slope_with_pressure_meV_per_GPa": 24.7, "gap_slope_with_log_volume_eV": -1.86, "least_direct_gap_slope_with_log_volume_eV": -1.97, "hydrostatic_bulk_modulus_GPa": 75.5}, "structure": {"cell": {"a": 10.731, "c": 7.049}, "sites": [["Ba", "6c", 0.1409, 0.8591, 0], ["Sr", "2b", "1/3", "2/3", 0.2306], ["Sr", "6c", 0.4642, 0.5358, 0.6582], ["B", "6c", 0.1889, 0.8111, 0.4383], ["O", "6c", 0.1657, 0.8343, 0.6241], ["O", "12d", 0.0906, 0.402, 0.3444], ["F", "2a", 0, 0, 0.3994], ["F", "2b", "1/3", "2/3", 0.579], ["F", "6c", 0.4223, 0.5777, 0.9831]], "relaxed_in": "r²SCAN", "starting_structure": "a calculated one from the Materials Project"}, "ground_state": {"method": "r²SCAN", "program": "dft", "energy_above_hull_meV_per_atom": 0, "band_gap_eV": 5.05, "magnetic_order": "none"}, "notes_on_the_results": {"notes": ["With 2% less and more volume (steps of 0.02 in ln V), and the shape and atoms relaxed, the pressure changes by +1.58 and −1.44 GPa, which is a bulk modulus of 75.5 GPa. Each 1% of volume changes a by 0.37% and c by 0.26%.", "The r²SCAN gap changes by +38 meV when squeezed and by −37 meV when stretched, so dE/d ln V is −1.86 eV and dE/dP is 24.7 meV per GPa.", "The least direct gap changes by +40 meV when squeezed and by −39 meV when stretched, so its dE/d ln V is −1.97 eV and its dE/dP is 26.1 meV per GPa."]}, "run_times": {"this_property": ["r²SCAN relaxation in a fixed cell, 5 runs (48 atoms, 96 k-points): from 54 s to 3.0 min (both of those: 4 steps) on 16 vCPUs (Intel Xeon), summing to 9.2 min.", "r²SCAN single point with band energies, 3 runs (48 atoms, 36 k-points, bands at 18 k-points): 43 s to 2.0 min each on 16 vCPUs (Intel Xeon), summing to 3.8 min.", "Together these used 3.5 vCPU-hours."]}}